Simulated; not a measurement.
{"formula": "Bi2WO4(TeO3)2", "space_group": "C2/c", "property": "band gap under pressure", "method": {"name": "r²SCAN+rVV10, from cells of slightly less and more volume with the shape and atoms relaxed, at 0 K", "program": "dft", "known_error": "In our tests of r²SCAN on nine mostly stiff crystals without moments, the gap's dE/d ln V was on average 1.0 eV from the measured one and its dE/dP 7 meV per GPa, though a soft crystal's error per GPa can be many times that."}, "notes": ["Its molecules, chains or layers are only weakly bound to one another, so the modulus, and any slope per GPa, is rough.", "The slopes leave out spin–orbit coupling, which can change them.", "The remaining notes are on the crystal's structure and ground state.", "Without spin–orbit coupling, a wide gap in r²SCAN+rVV10 of an oxide of Bi is typically within about 10% of the measured edge of absorption.", "With spin–orbit coupling a gap in r²SCAN+rVV10 is usually too narrow, so it needn't be nearer the real one than the gap without."], "caution": "The crystal's structure or ground state is in some doubt; see the notes after the results.", "structure": {"cell": {"a": 12.478, "b": 5.584, "c": 12.224, "beta": 91.19}, "sites": [["Bi", "8f", 0.0921, 0.2443, 0.0463], ["W", "4e", 0, 0.8142, 0.25], ["Te", "8f", 0.1928, 0.2682, 0.3581], ["O", "8f", 0.0021, 0.0961, 0.8998], ["O", "8f", 0.0761, 0.3942, 0.4383], ["O", "8f", 0.1101, 0.3849, 0.7409], ["O", "8f", 0.1156, 0.1096, 0.2453], ["O", "8f", 0.2186, -0.0024, 0.4499]], "relaxed_in": "r²SCAN+rVV10", "starting_structure": "a calculated one from the Materials Project"}, "values": {"gap_slope_with_pressure_meV_per_GPa": -61.1, "gap_slope_with_log_volume_eV": 3.72, "least_direct_gap_slope_with_log_volume_eV": 3.19, "hydrostatic_bulk_modulus_GPa": 60.9}, "ground_state": {"method": "r²SCAN+rVV10", "program": "dft", "energy_above_hull_meV_per_atom": 0, "band_gap_eV": 3.12, "band_gap_with_spin_orbit_eV": 2.85, "magnetic_order": "none"}, "notes_on_the_results": {"notes": ["With 2% less and more volume (steps of 0.02 in ln V), and the shape and atoms relaxed, the pressure changes by +1.33 and −1.10 GPa, which is a bulk modulus of 60.9 GPa. Each 1% of volume changes a by 0.39%, b by 0.45% and c by 0.17%, and the angles too.", "The r²SCAN+rVV10 gap changes by −76 meV when squeezed and by +73 meV when stretched, so dE/d ln V is 3.72 eV and dE/dP is −61.1 meV per GPa.", "The least direct gap changes by −66 meV when squeezed and by +62 meV when stretched, so its dE/d ln V is 3.19 eV and its dE/dP is −52.5 meV per GPa.", "The remaining notes are on the crystal's structure and ground state.", "The ground state's band edges weren't searched for again with spin–orbit coupling, so its gap with that may be too wide."]}, "run_times": {"this_property": ["r²SCAN+rVV10 relaxation in a fixed cell, 7 runs (30 atoms, 108 k-points): from 23 s (1 step) to 3.1 min (7 steps) on 16 vCPUs, summing to 8.7 min.", "r²SCAN+rVV10 single point with band energies, 3 runs (30 atoms, 24 k-points): from 12 s (bands at 28 k-points) to 13 s (bands at 34 k-points) on 16 vCPUs (AMD EPYC), summing to 38 s.", "Together these used 2.5 vCPU-hours."]}}